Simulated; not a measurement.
{"formula": "Tl2MnVF6", "space_group": "Fm-3m", "property": "effective masses", "method": {"name": "r²SCAN+U without spin–orbit coupling or phonons, as the bare bands' conductivity masses, averaged over each edge's carriers at 300 K", "program": "The DFT code and BoltzTraP2 26.3.1"}, "notes": ["The distance to the next band is the least at one k-point, among the states within 0.1 eV of the edge.", "A density-of-states mass is that of one band with both spins which would hold as many carriers.", "Spin–orbit coupling on its heavy atoms can change the masses markedly.", "The moments are held in their order, which a real crystal may have lost at 300 K. Another order, even of nearly the same energy, can halve or double a heavy mass.", "These masses can depend strongly on the U, and with the same U two codes differed by a quarter in one of our tests. Real carriers in such a crystal may hop as small polarons, which are left out.", "The remaining notes are on the crystal's structure and ground state.", "In our tests on five chlorides and bromides, the gap in r²SCAN with a U was up to 1.5 eV too narrow. We have tested no fluoride, whose gap may be several eV too narrow.", "With spin–orbit coupling a gap in r²SCAN+U is usually too narrow, so it needn't be nearer the real one than the gap without.", "r²SCAN+U can choose the wrong magnetic order, or give one to a crystal that really has none."], "caution": "Some of these results are doubtful; see the notes after them.", "structure": {"cell": {"a": 8.434}, "sites": [["Tl", "8c", 0.25, 0.25, 0.25], ["Mn", "4a", 0, 0, 0], ["V", "4b", 0.5, 0.5, 0.5], ["F", "24e", 0.2517, 0, 0]], "relaxed_in": "r²SCAN+U (U = 1.7 eV on Mn and 1 eV on V)", "starting_structure": "a calculated one from the Alexandria database"}, "values": {"electron_mass_mₑ": 0.45, "electron_density_of_states_mass_mₑ": 0.77, "effective_density_of_conduction_states_at_300_K_per_cm3": 1.7e+19, "conduction_bottom_at": "X", "distance_to_the_next_conduction_band_of_its_spin_eV": 1.21, "distance_to_the_conduction_bottom_of_the_other_spin_eV": 0.03, "hole_mass_mₑ": 33, "hole_density_of_states_mass_mₑ": 32, "effective_density_of_valence_states_at_300_K_per_cm3": 4.5e+21, "valence_top_at": "X", "distance_to_the_next_valence_band_of_its_spin_eV": 0.0, "distance_to_the_valence_top_of_the_other_spin_eV": 2.13}, "ground_state": {"method": "r²SCAN+U", "program": "dft", "energy_above_hull_meV_per_atom": 2, "magnetic_order": "ferrimagnetic", "kind_of_order_is_decided_in_this_method": false}, "notes_on_the_results": {"notes": ["Two bands of one spin meet at the valence top, to within 5 meV.", "The remaining notes are on the crystal's structure and ground state.", "The magnetic order is undecided, since the lowest states are too close to rank with confidence."], "on_the_method": {"known_error": "We have no test on magnets or on bands as narrow as its holes', whose masses depend strongly on the functional and the U, and whose real carriers often hop as small polarons."}}, "run_times": {"this_property": ["r²SCAN+U single point with band energies, 2 runs (10 atoms, 8×8×8 k-mesh, spin-polarised): 16 s (bands at 1 k-point) and 18 s (bands at 20 k-points) on 4 vCPUs (Intel Xeon).", "r²SCAN+U single point with band energies, 5 runs (10 atoms, 8×8×8 k-mesh, spin-polarised): from 6 s (bands at 60 k-points) to 23 s (bands at 320 k-points) on 16 vCPUs (Intel Xeon), summing to 62 s.", "BoltzTraP2, band interpolation and Boltzmann transport (10 atoms, 5 bands, 218 irreducible k-points): 8 s on 4 vCPUs (AMD EPYC).", "Together these used 19 vCPU-minutes."]}}